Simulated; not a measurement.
{"formula": "Y3RhIr2", "space_group": "P4/mmm", "property": "Mössbauer parameters", "of": {"nucleus": "193Ir"}, "method": {"name": "r²SCAN", "program": "dft", "known_error": "These runs use the DFT code's usual PAW data, as the ground state did."}, "notes": ["The hyperfine field rests on the calculated magnetic order, leaves out its orbital and dipolar parts, which can be as large, and isn't given as a value. It has hardly been tested at this nucleus, and may be several times off.", "Spin–orbit coupling is left out, which can move the gradients at and beside Ir. In our tests it moved some heavy elements' by next to nothing, and Bi's in Bi₂Se₃ by over half.", "The gradients are those of the magnetic state, whose order, uneven filling of the orbitals or slight distortion can give a site a gradient or an asymmetry that the structure's symmetry forbids."], "caution": "Some of these results are doubtful; see the notes after them.", "values": {"sites": {"Ir": {"isomer_shift_mm_per_s": 1.45, "quadrupole_splitting_mm_per_s": -0.13, "contact_hyperfine_field_T": null}}}, "structure": {"cell": {"a": 3.423, "c": 10.211}, "sites": [["Y", "1a", 0, 0, 0], ["Y", "2g", 0, 0, 0.3326], ["Rh", "1d", 0.5, 0.5, 0.5], ["Ir", "2h", 0.5, 0.5, 0.1683]], "relaxed_in": "r²SCAN", "starting_structure": "a calculated one from the Alexandria database"}, "ground_state": {"method": "r²SCAN", "program": "dft", "energy_above_hull_meV_per_atom": 11, "magnetic_order": "ferromagnetic", "kind_of_order_is_decided_in_this_method": false}, "notes_on_the_results": {"notes": ["The parameters are for atoms at rest. Velocities are for the γ ray of 73 keV. The splitting has the sign of eQVzz, for the ground level's tabulated quadrupole moment Q of +751 mb (Stone, IAEA, INDC(NDS)-0833, 2021).", "At Ir, a coarser mesh of k-points changes the quadrupole splitting by 0.04 mm/s.", "So its gradient, in 10²¹ V/m², isn't given as a value: Vzz = −0.86 along c and η = 0.", "At Ir the calculation gives a contact hyperfine field of +67.8 T, counted as positive along the crystal's net spin moment.", "By Löwdin's projections in the DFT code, Ir's d orbitals hold 8.14 electrons, and dxy + dx²−y² − (dxz + dyz)/2 − dz² is 0.00, with z along the axis of Vzz. These counts move charge from anions to cations, so they compare only between sites with like neighbours, and to about 0.03 electron. A positive imbalance makes Vzz more positive, but uneven p orbitals, which aren't counted, often outweigh it.", "The isomer shift is against Ir metal, from the density at the nucleus by a straight line that is fitted to the measured shifts of 7 sites. So few sites make the known error itself unsure, and five of them are complex ions, which we calculated in salts of our own choice.", "The remaining notes are on the crystal's structure and ground state.", "The magnetic order is undecided, since the lowest states are too close to rank with confidence. DFT often gives a metal weak moments that the real one lacks, so this one's may not be real."]}, "run_times": {"this_property": ["r²SCAN single point with electric field gradients (6 atoms, 3,240 k-points, spin-polarised): 2.1 min on 4 vCPUs (Intel Xeon).", "r²SCAN single point with electric field gradients on a coarser k-mesh as a check (6 atoms, 1,568 k-points, spin-polarised): 83 s on 4 vCPUs (Intel Xeon).", "r²SCAN single point (6 atoms, 800 k-points, spin-polarised): 56 s on 4 vCPUs (AMD EPYC).", "Together these used 18 vCPU-minutes."]}}